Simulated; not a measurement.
{"material": "CaCu2Ge2", "structure_type": "space group I4/mmm", "space_group": "I4/mmm (139)", "method": "Plane-wave PAW DFT, on a perfect, fully ordered crystal. r²SCAN, PBEsol and RPBE each relaxed it at 0 K within its space group, and searched its primitive cell for a lower electronic or magnetic state. Each keeps its own lattice. The main method is r²SCAN, whose lattice and moments any further method takes, with no such search. Spin–orbit coupling is left out unless it's named. Each film or square line is a flawless single crystal at 295 K, with the bulk's bands, and with walls that are assumed to scatter every electron diffusely. Grain boundaries, liners, surface states and confinement are left out, so the narrowest widths only show that model's limit. It's solved in the relaxation-time approximation, in which each state takes the transport time of the nearest patch of the Fermi surface in the bulk's full Boltzmann solution for scattering by phonons. A mean is over 192 evenly spread orientations, as for long grains in series.", "lab_check": "This model passed its lab check on elemental metals' films. With diffuse faces the main method differed from 16 measured rises in resistivity of thin single-crystal films, of 6 elemental metals and nearly all from one laboratory, by 39% on average (12 too low), where our limit for passing is 50%, and gave about half of the one magnet's. It differed from 12 less certain values by a factor of 1.5 on average. An earlier study of this model missed a stricter limit on more films. Lines are unchecked. No compound has a firm check.", "conventional_cell_by_method": {"r²SCAN": {"a_A": 4.1166, "c_A": 10.1636}, "PBEsol": {"a_A": 4.0915, "c_A": 10.1002}, "RPBE": {"a_A": 4.2177, "c_A": 10.3539}}, "primitive_cell_in_r²SCAN": {"vectors_A": [[-2.0583, 2.0583, 5.0818], [2.0583, -2.0583, 5.0818], [2.0583, 2.0583, -5.0818]], "fractional_sites": [["Ca", 0.0, 0.0, 0.0], ["Cu", 0.75, 0.25, 0.5], ["Cu", 0.25, 0.75, 0.5], ["Ge", 0.3777, 0.3777, 0.0], ["Ge", 0.6223, 0.6223, 0.0]]}, "largest_difference_from_a_fuller_solution_on_the_Cartesian_axes_at_5_to_20_nm_percent": {"r²SCAN": 1.2, "PBEsol": 1.3, "RPBE": 1.8}, "widths_nm": [2, 3, 4, 5, 7, 10, 15, 20, 30, 50], "mean_resistivity_uohm_cm": {"r²SCAN": {"bulk": 10.3, "film": [37.3, 29.3, 25.0, 22.3, 19.0, 16.5, 14.4, 13.3, 12.2, 11.4], "line": [72.9, 52.3, 41.9, 35.6, 28.3, 22.8, 18.5, 16.3, 14.2, 12.5]}, "PBEsol": {"bulk": 10.3, "film": [36.9, 29.0, 24.8, 22.1, 18.9, 16.4, 14.3, 13.3, 12.2, 11.4], "line": [71.8, 51.6, 41.4, 35.2, 28.1, 22.6, 18.4, 16.2, 14.1, 12.5]}, "RPBE": {"bulk": 11.9, "film": [40.6, 32.1, 27.5, 24.6, 21.2, 18.5, 16.2, 15.1, 14.0, 13.1], "line": [77.5, 56.0, 45.1, 38.5, 30.8, 25.0, 20.5, 18.2, 16.0, 14.3]}}, "least_and_most_of_the_orientations_tried_in_r²SCAN_uohm_cm": {"film": {"5 nm": [14.0, 27.2], "10 nm": [10.8, 19.5], "20 nm": [9.06, 15.5]}, "line": {"5 nm": [22.0, 43.4], "10 nm": [14.8, 27.2], "20 nm": [10.9, 19.1]}}, "by_top_face_in_r²SCAN_uohm_cm": {"(001), with the current along [100]": {"film": {"5 nm": 24.3, "10 nm": 18.7, "20 nm": 15.3}, "line": {"5 nm": 43.1, "10 nm": 27.0, "20 nm": 19.0}}, "(001), with the current at right angles to [100]": {"film": {"5 nm": 24.3, "10 nm": 18.7, "20 nm": 15.3}, "line": {"5 nm": 43.0, "10 nm": 27.0, "20 nm": 19.0}}, "(100), with the current along [010]": {"film": {"5 nm": 24.9, "10 nm": 18.5, "20 nm": 15.0}, "line": {"5 nm": 43.1, "10 nm": 27.0, "20 nm": 19.0}}, "(100), with the current at right angles to [010]": {"film": {"5 nm": 14.0, "10 nm": 10.8, "20 nm": 9.06}, "line": {"5 nm": 22.0, "10 nm": 14.8, "20 nm": 10.9}}, "(110), with the current along [1-10]": {"film": {"5 nm": 25.3, "10 nm": 18.6, "20 nm": 15.0}, "line": {"5 nm": 40.1, "10 nm": 25.8, "20 nm": 18.6}}, "(110), with the current at right angles to [1-10]": {"film": {"5 nm": 15.0, "10 nm": 11.3, "20 nm": 9.21}, "line": {"5 nm": 22.1, "10 nm": 14.9, "20 nm": 11.0}}, "(101), with the current along [010]": {"film": {"5 nm": 26.4, "10 nm": 19.2, "20 nm": 15.3}, "line": {"5 nm": 43.4, "10 nm": 27.2, "20 nm": 19.1}}, "(101), with the current at right angles to [010]": {"film": {"5 nm": 16.8, "10 nm": 12.4, "20 nm": 10.1}, "line": {"5 nm": 25.2, "10 nm": 16.5, "20 nm": 12.0}}, "(111), with the current along [1-10]": {"film": {"5 nm": 25.3, "10 nm": 18.6, "20 nm": 15.1}, "line": {"5 nm": 40.1, "10 nm": 25.8, "20 nm": 18.6}}, "(111), with the current at right angles to [1-10]": {"film": {"5 nm": 15.7, "10 nm": 11.8, "20 nm": 9.63}, "line": {"5 nm": 24.8, "10 nm": 16.0, "20 nm": 11.6}}}, "mean_resistivity_of_a_10_nm_line": {"range_across_methods_as_percent_of_their_mean": 10.0, "over_copper's_in_the_same_functional": {"r²SCAN": 2.81, "PBEsol": 2.82, "RPBE": 2.88}}, "mean_resistivity_of_a_5_nm_line": {"range_across_methods_as_percent_of_their_mean": 8.9, "over_copper's_in_the_same_functional": {"r²SCAN": 2.46, "PBEsol": 2.45, "RPBE": 2.49}}, "run_times": ["r²SCAN relaxation of the crystal, with a search for lower electronic states, in the DFT code (5 atoms): 368 s on 32 vCPUs (Intel Xeon).", "PBEsol relaxation of the crystal, with a search for lower electronic states, in the DFT code (5 atoms): 111 s on 32 vCPUs (AMD EPYC).", "RPBE relaxation of the crystal, with a search for lower electronic states, in the DFT code (5 atoms): 229 s on 32 vCPUs (Intel Xeon).", "r²SCAN phonons and phonon-limited resistivity, in the DFT code (5 atoms): 131 s on one H100.", "PBEsol phonons and phonon-limited resistivity, in the DFT code (5 atoms): 72 s on one H100.", "RPBE phonons and phonon-limited resistivity, in the DFT code (5 atoms): 87 s on one H100."]}